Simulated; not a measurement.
{"formula": "K3CuGe4", "space_group": "Pmmn", "property": "relaxed structure and formation energy", "method": {"name": "r²SCAN", "program": "dft", "known_error": "On alloys and other crystals with few anions or none in our tests, it missed measured formation enthalpies by 0.05 eV per atom and volumes by 1.5% on average. Its competing phases and elements may have used any of our builds. Put on one zero, their energies agreed within 0.13 meV per atom in nine of ten, but about one magnetic run in fifty ended in another state."}, "notes": ["A learned potential took the relaxation's first steps, and DFT finished it. No distortion of lower symmetry was looked for, except any that an order of spins or orbitals brings, so the crystal may be unstable against one.", "The hull is built from a list of measured and predicted phases of these elements, in the same method. Most of those were relaxed by a learned potential and then loosely by DFT, which in a few left the potential's cell as it was.", "In our tests the cohesive energies of 22 transition metals missed by 0.4 eV per atom on average, and a compound carries its elements' errors in proportion.", "A label such as K1 counts that element's sites, in the structure's order.", "The formation energy is relative to bcc K, fcc Cu and diamond Ge.", "Our list of phases has no other structure of this formula, so none was compared.", "In an intermetallic compound, boride, carbide or silicide of a transition metal, the gap in r²SCAN can be too wide as well as too narrow."], "structure": {"origin_choice": 2, "cell": {"a": 6.665, "b": 11.987, "c": 5.841}, "sites": [["K", "2a", 0.25, 0.25, 0.0628], ["K", "4e", 0.25, 0.0131, 0.6627], ["Cu", "2b", 0.25, 0.75, 0.8094], ["Ge", "4e", 0.25, 0.6388, 0.1619], ["Ge", "4f", 0.5503, 0.25, 0.5452]], "relaxed_in": "r²SCAN", "before_relaxation": {"source": "a calculated one from the Alexandria database", "space_group": "Pmmn", "origin_choice": 2, "cell": {"a": 6.665, "b": 12.192, "c": 5.925}, "sites": [["K", "2a", 0.25, 0.25, 0.0632], ["K", "4e", 0.25, 0.0114, 0.665], ["Cu", "2b", 0.25, 0.75, 0.8088], ["Ge", "4e", 0.25, 0.6388, 0.1621], ["Ge", "4f", 0.5464, 0.25, 0.5462]]}}, "values": {"formation_energy_eV_per_atom": -0.243, "energy_above_hull_meV_per_atom": 0, "cohesive_energy_eV_per_atom": 2.99, "band_gap_eV": 1.08, "gap_is_direct": false, "least_direct_gap_eV": 1.23, "density_g_per_cm3": 3.35, "volume_Å3_per_atom": 29.17, "magnetic_order": "none", "dimensions_of_bonding": 3, "is_polar": false, "nearest_neighbours_Å": {"Cu–Ge": 2.45, "K–Cu": 3.27}, "neighbours": {"K1": "2 Cu at 3.42 Å, 8 Ge (2 at 3.46, 2 at 3.63 and 4 at 3.82 Å) and 2 K at 3.68 Å", "K2": "1 Cu at 3.27 Å, 8 Ge at 3.44 to 3.80 Å and 3 K (1 at 3.68 and 2 at 3.85 Å)", "Cu": "4 Ge (2 at 2.45 and 2 at 2.46 Å) and 4 K (2 at 3.27 and 2 at 3.42 Å)", "Ge1": "1 Cu at 2.45 Å, 3 Ge (2 at 2.54 and 1 at 2.67 Å) and 6 K at 3.44 to 3.82 Å", "Ge2": "1 Cu at 2.46 Å, 3 Ge (2 at 2.54 and 1 at 2.66 Å) and 6 K (1 at 3.46, 2 at 3.54 and 3 at 3.63 Å)"}, "lowest_mixture_of_other_formulas": [{"formula": "KGe", "space_group": "P-43n", "share_of_atoms": 0.75, "formation_energy_eV_per_atom": -0.29, "structure_is_from": "the Materials Project"}, {"formula": "Cu", "share_of_atoms": 0.125}, {"formula": "Ge", "share_of_atoms": 0.125}], "energy_above_that_mixture_meV_per_atom": -25}, "notes_on_the_results": {"notes": ["The relaxed crystal is itself among the listed phases, one built by analogy with a form of K₃AuGe₄.", "No moments survive from a start with parallel spins.", "The band gap is indirect, from the zone-boundary point k = (0.5, 0.5, 0.5) to the zone-boundary point k = (0.5, 0.5, 0). The least direct gap lies at Γ. Here k is in the reciprocal axes of the conventional cell."]}, "run_times": {"relaxation_and_ground_state": ["The learned potential PET-MAD, first guess at the structure, which DFT may not use (16 atoms): 12 s on 4 vCPUs (Intel Xeon).", "r²SCAN single point, 2 runs (16 atoms): 35 s (24 k-points, spin-polarised) and 41 s (100 k-points) on 4 vCPUs (Intel Xeon).", "r²SCAN relaxation (16 atoms, 24 k-points, 5 steps): 28 s on 4 vCPUs (Intel Xeon).", "r²SCAN single point with band energies, 2 runs (16 atoms, 24 k-points): 7 s (bands at 39 k-points) and 16 s (bands at 62 k-points) on 16 vCPUs.", "Together these used 14 vCPU-minutes."]}}